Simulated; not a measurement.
{"formula": "Mn2Ga2Ge", "space_group": "C2/m", "property": "electric field gradients and quadrupole couplings", "method": {"name": "r²SCAN", "program": "dft", "known_error": "In our tests on 74 crystals, none a known magnet or with a U, 83 quadrupole couplings lay typically 10% from the measured ones, but small ones can be far off, and in four salts with nearly degenerate d orbitals Fe's Mössbauer splittings were mostly 1.6 to 3 times too large."}, "notes": ["The gradients are for atoms at rest. Vzz is the tensor's principal value of largest size. A coupling is the size of eQVzz/h, for the isotope's tabulated quadrupole moment Q (Stone, IAEA, INDC(NDS)-0833, 2021).", "The gradients are those of the magnetic state, whose order, uneven filling of the orbitals or slight distortion can give a site a gradient or an asymmetry that the structure's symmetry forbids. Where it makes a site's atoms differ, the largest is given. An NQR line leaves out the hyperfine field of that order, which would split it.", "The remaining notes are on the crystal's structure and ground state.", "r²SCAN can give a metal moments that are too large, or that the real one lacks, and can choose the wrong order.", "r²SCAN's large moments on Mn made several metals' volumes over 5% too large in our tests."], "caution": "Some of these results are doubtful; see the notes after them.", "values": {"sites": {"Mn": {"Vzz_1e21_V_per_m2": 2.0, "asymmetry": 0.4, "isotope": "55Mn", "quadrupole_coupling_size_MHz": 15.9, "highest_NQR_line_MHz": 4.65}, "Ga": {"Vzz_1e21_V_per_m2": -7.96, "asymmetry": 0.13, "Vzz_axis": "along c (towards a neighbouring Mn)", "isotope": "69Ga", "quadrupole_coupling_size_MHz": 32.9, "highest_NQR_line_MHz": 16.5}, "Ge": {"Vzz_1e21_V_per_m2": 15.7, "asymmetry": 0.07, "isotope": "73Ge", "quadrupole_coupling_size_MHz": 74.5, "highest_NQR_line_MHz": 12.4}}}, "structure": {"cell": {"a": 7.674, "b": 4.015, "c": 5.104, "beta": 93.61}, "sites": [["Mn", "4i", 0.3342, 0, 0.1249], ["Ga", "4i", 0.3397, 0, 0.624], ["Ge", "2a", 0, 0, 0]], "relaxed_in": "r²SCAN", "starting_structure": "a calculated one from the Alexandria database"}, "ground_state": {"method": "r²SCAN", "program": "dft", "energy_above_hull_meV_per_atom": 97, "magnetic_order": "antiferromagnetic"}, "notes_on_the_results": {"notes": ["By Löwdin's projections, Ga's p orbital along the axis of Vzz holds 0.88 electrons, and the two across it 0.70 each on average. These counts move charge from anions to cations, so they compare only between sites with like neighbours, and to about 0.03 electron. In our tests an imbalance of under 0.2 electron followed the gradient poorly.", "At Mn and Ge, a coarser mesh of k-points may change the gradient by up to a quarter, or by 0.04 × 10²¹ V/m² where it is small.", "The remaining notes are on the crystal's structure and ground state.", "The crystal's relaxation began in space group P-3m1 with 5 atoms in the primitive cell, and didn't keep that symmetry.", "Against the structure on which the magnetic orders were first compared, the lowest one's relaxation strains the crystal by up to 7.8% and shifts atoms by up to 0.06 Å."]}, "run_times": {"this_property": ["r²SCAN single point with electric field gradients, 2 runs (10 atoms, spin-polarised): 46 s (1,344 k-points) and 76 s (2,673 k-points) on 16 vCPUs (AMD EPYC).", "r²SCAN single point (10 atoms, 576 k-points, spin-polarised): 29 s on 16 vCPUs (AMD EPYC).", "Together these used 40 vCPU-minutes."]}}